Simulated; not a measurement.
{"formula": "C3H9Cl3MnN2O2", "space_group": "Pca2_1", "property": "electric field gradients and quadrupole couplings", "method": {"name": "r²SCAN+U+rVV10 (U = 1.7 eV on Mn)", "program": "dft", "known_error": "In our tests on 74 crystals, none a known magnet or with a U, 83 quadrupole couplings lay typically 10% from the measured ones, but small ones can be far off, and in four salts with nearly degenerate d orbitals Fe's Mössbauer splittings were mostly 1.6 to 3 times too large."}, "notes": ["The gradients are for atoms at rest. Vzz is the tensor's principal value of largest size. A coupling is the size of eQVzz/h, for the isotope's tabulated quadrupole moment Q (Stone, IAEA, INDC(NDS)-0833, 2021). A site's number counts its element's sites in the structure's order.", "The gradients are those of the magnetic state, whose order, uneven filling of the orbitals or slight distortion can give a site a gradient or an asymmetry that the structure's symmetry forbids. Where it makes a site's atoms differ, the largest is given. An NQR line leaves out the hyperfine field of that order, which would split it.", "Our tests had no ²H, and no ¹⁴N in a molecule. Where water or a CH₃, NH₃ or NH₄ group turns, a measured coupling is an average, and can be far smaller.", "The remaining notes are on the crystal's structure and ground state.", "In our tests on oxides of divalent Mn or Ni, the gap in r²SCAN with a U was mostly too narrow, by up to 1.8 eV.", "r²SCAN+U+rVV10 can choose the wrong magnetic order, or give one to a crystal that really has none."], "caution": "Some of these results are doubtful; see the notes after them.", "structure": {"cell": {"a": 11.466, "b": 9.199, "c": 9.003}, "sites": [["N", "4a", 0.0391, 0.058, 0], ["N", "4a", 0.1176, 0.8587, 0.072], ["H", "4a", -0.017, 0.1304, 0.9508], ["H", "4a", 0.0331, 0.1485, 0.4317], ["H", "4a", 0.1264, 0.6643, 0.6477], ["H", "4a", 0.13, 0.7495, 0.0859], ["H", "4a", 0.1424, 0.3503, 0.5102], ["H", "4a", 0.1553, 0.2078, 0.1076], ["H", "4a", 0.1887, 0.6606, 0.8019], ["H", "4a", 0.2031, 0.3474, 0.354], ["H", "4a", 0.2571, 0.9491, 0.2025], ["Mn", "4a", 0.0023, 0.5176, 0.3266], ["C", "4a", 0.0312, 0.9141, 0.9917], ["C", "4a", 0.1326, 0.096, 0.0873], ["C", "4a", 0.1825, 0.9694, 0.133], ["O", "4a", 0.1119, 0.6608, 0.7548], ["O", "4a", 0.1268, 0.3528, 0.4031], ["Cl", "4a", 0.103, 0.5038, 0.0757], ["Cl", "4a", 0.1374, 0.2919, 0.7423], ["Cl", "4a", 0.1473, 0.7084, 0.4138]], "relaxed_in": "r²SCAN+U+rVV10 (U = 1.7 eV on Mn)", "starting_structure": "a measured one from the Crystallography Open Database"}, "values": {"sites": {"N1": {"Vzz_1e21_V_per_m2": -3.17, "asymmetry": 0.82, "isotope": "14N", "quadrupole_coupling_size_MHz": 1.57, "highest_NQR_line_MHz": 1.5}, "N2": {"Vzz_1e21_V_per_m2": -3.6, "asymmetry": 0.61, "isotope": "14N", "quadrupole_coupling_size_MHz": 1.78, "highest_NQR_line_MHz": 1.61}, "H1": {"Vzz_1e21_V_per_m2": 2.89, "asymmetry": 0.15, "isotope": "2H", "quadrupole_coupling_size_MHz": 0.199, "highest_NQR_line_MHz": 0.157}, "H2": {"Vzz_1e21_V_per_m2": 2.69, "asymmetry": 0.1, "isotope": "2H", "quadrupole_coupling_size_MHz": 0.186, "highest_NQR_line_MHz": 0.144}, "H3": {"Vzz_1e21_V_per_m2": 3.59, "asymmetry": 0.12, "isotope": "2H", "quadrupole_coupling_size_MHz": 0.248, "highest_NQR_line_MHz": 0.194}, "H4": {"Vzz_1e21_V_per_m2": 3.06, "asymmetry": 0.14, "isotope": "2H", "quadrupole_coupling_size_MHz": 0.211, "highest_NQR_line_MHz": 0.166}, "H5": {"Vzz_1e21_V_per_m2": 3.52, "asymmetry": 0.12, "isotope": "2H", "quadrupole_coupling_size_MHz": 0.243, "highest_NQR_line_MHz": 0.19}, "H6": {"Vzz_1e21_V_per_m2": 2.87, "asymmetry": 0.08, "isotope": "2H", "quadrupole_coupling_size_MHz": 0.198, "highest_NQR_line_MHz": 0.153}, "H7": {"Vzz_1e21_V_per_m2": 3.66, "asymmetry": 0.12, "isotope": "2H", "quadrupole_coupling_size_MHz": 0.253, "highest_NQR_line_MHz": 0.197}, "H8": {"Vzz_1e21_V_per_m2": 3.5, "asymmetry": 0.12, "isotope": "2H", "quadrupole_coupling_size_MHz": 0.242, "highest_NQR_line_MHz": 0.189}, "H9": {"Vzz_1e21_V_per_m2": 2.98, "asymmetry": 0.09, "isotope": "2H", "quadrupole_coupling_size_MHz": 0.206, "highest_NQR_line_MHz": 0.159}, "Mn": {"Vzz_1e21_V_per_m2": 2.15, "asymmetry": 0.64, "isotope": "55Mn", "quadrupole_coupling_size_MHz": 17.2, "highest_NQR_line_MHz": 4.82}, "C1": {"Vzz_1e21_V_per_m2": -2.36, "asymmetry": 0.16}, "C2": {"Vzz_1e21_V_per_m2": -2.76, "asymmetry": 0.27}, "C3": {"Vzz_1e21_V_per_m2": -2.53, "asymmetry": 0.43}, "O1": {"Vzz_1e21_V_per_m2": -13.6, "asymmetry": 0.76, "isotope": "17O", "quadrupole_coupling_size_MHz": 8.43, "highest_NQR_line_MHz": 2.32}, "O2": {"Vzz_1e21_V_per_m2": -13.6, "asymmetry": 0.73, "isotope": "17O", "quadrupole_coupling_size_MHz": 8.42, "highest_NQR_line_MHz": 2.33}, "Cl1": {"Vzz_1e21_V_per_m2": 5.34, "asymmetry": 0.29, "Vzz_axis": "at 82° to the line to its nearest atom, an H", "isotope": "35Cl", "quadrupole_coupling_size_MHz": 10.5, "highest_NQR_line_MHz": 5.34}, "Cl2": {"Vzz_1e21_V_per_m2": 4.05, "asymmetry": 0.56, "Vzz_axis": "at 72° to the line to its nearest atom, an H", "isotope": "35Cl", "quadrupole_coupling_size_MHz": 8.0, "highest_NQR_line_MHz": 4.2}, "Cl3": {"Vzz_1e21_V_per_m2": -2.84, "asymmetry": 0.68, "Vzz_axis": "at 49° to the line to its nearest atom, an H", "isotope": "35Cl", "quadrupole_coupling_size_MHz": 5.6, "highest_NQR_line_MHz": 3.01}}}, "ground_state": {"method": "r²SCAN+U+rVV10", "program": "dft", "energy_above_hull_meV_per_atom": 128, "magnetic_order": "antiferromagnetic"}, "notes_on_the_results": {"notes": ["By Löwdin's projections, Cl1's p orbital along the axis of Vzz holds 1.85 electrons, and the two across it 1.92 each on average; Cl2's p orbital along the axis of Vzz holds 1.86 electrons, and the two across it 1.91 each on average; Cl3's p orbital along the axis of Vzz holds 1.91 electrons, and the two across it 1.87 each on average. These counts move charge from anions to cations, so they compare only between sites with like neighbours, and to about 0.03 electron. In our tests an imbalance of under 0.2 electron followed the gradient poorly.", "Where the asymmetry is near 1, Vzz's sign and axis say little."]}, "run_times": {"this_property": ["r²SCAN+U+rVV10 single point with electric field gradients (80 atoms, 54 k-points, spin-polarised): 3.4 min on 16 vCPUs (AMD EPYC).", "r²SCAN+U+rVV10 single point (80 atoms, 54 k-points, spin-polarised): 4.8 min on 16 vCPUs (AMD EPYC).", "Together these used 2.2 vCPU-hours."]}}